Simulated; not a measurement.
{"formula": "CeRh4B4", "space_group": "P4_2/nmc", "property": "magnetic ground state among collinear orders", "method": {"name": "r²SCAN", "program": "dft", "known_error": "On compounds of Ce, Yb and the actinides in our tests, it told rightly whether a magnet has a net moment or is an antiferromagnet in 29 of 41, and gave moments to 30 of 43 that have no magnetic order."}, "notes": ["The moments are spins alone, and a site's is that within a sphere whose radius is about 0.4 of its atom's shortest bond.", "A real form can lie above another if it is made at high pressure or temperature. DFT can also misrank two forms, as r²SCAN puts rutile above anatase, and hcp Co above bcc.", "r²SCAN leaves the 4f electron of trivalent Ce at the Fermi level, which can make an insulator a metal. A partly filled 4f shell has several states in r²SCAN, and a calculation can end in one that is up to 0.1 eV per atom above the lowest.", "The moment on Ce is the spin alone, without the orbital moment, which opposes the spin and is usually larger."], "caution": "Some of these results are doubtful; see the notes after them.", "structure": {"origin_choice": 2, "cell": {"a": 5.339, "c": 7.485}, "sites": [["Ce", "2a", 0.75, 0.25, 0.75], ["Rh", "8g", 0.25, -0.0001, 0.605], ["B", "8g", 0.25, 0.0814, 0.901]], "relaxed_in": "r²SCAN", "starting_structure": "a calculated one from the Materials Project"}, "values": {"magnetic_order": "antiferromagnetic", "kind_of_order_is_decided_in_this_method": true, "net_moment_μB_per_formula_unit": 0.0, "site_moments_μB": {"Ce": [0.58, -0.58]}, "list_of_orders": [{"order": "the ground state's order (spins opposed in half of the Ce–Ce pairs at 5.31 Å and all at 5.33 Å)", "energy_meV_per_magnetic_atom": -7.0}, {"order": "no moments", "energy_meV_per_magnetic_atom": 0}]}, "ground_state": {"method": "r²SCAN", "program": "dft", "energy_above_hull_meV_per_atom": 51}, "notes_on_the_results": {"notes": ["By their coarse meshes of k-points, the list's energies can be several meV off.", "Another structure of this formula, one built by analogy with a form of CeIr₄B₄, in space group P4_2/n, lies 37 meV per atom below the crystal.", "Spins are opposed in half of the Ce–Ce pairs at 5.32 Å and in all at 5.34 Å. The spins form (111) layers 1.7 Å apart, two up and two down. Only some starts reach its moments, and DFT often gives such a metal moments that the real one lacks, so this one's may not be real.", "This is the lowest state found from ten collinear starts. The list's distances and energies, per Ce, are from rougher runs with fewer k-points, on the structure relaxed from parallel spins. With the two compared states relaxed and with the full k-points, this state lies 13.8 meV per Ce below the state without moments."]}}